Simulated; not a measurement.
{"formula": "BaMg2Se3", "space_group": "Immm", "property": "spin–orbit splittings at the band edges", "method": {"name": "r²SCAN with spin–orbit coupling", "program": "dft", "known_error": "In our tests on 11 semiconductors with no atom heavier than tellurium, r²SCAN's split-off energies were typically 5% under the measured ones (in Carrier and Wei, arXiv:cond-mat/0403409), while its gaps are usually too narrow, and its spin splittings have had only one test against measurement (Sakano et al., arXiv:1205.3005)."}, "notes": ["The bands, and so the gap, were made self-consistent with spin–orbit coupling, with no atom moved.", "The crystal has an inversion, which with time reversal keeps every level twofold, so no band's spins are split.", "Coordinates of k are in the reciprocal axes of the conventional cell.", "The remaining notes are on the crystal's structure and ground state.", "The gap in r²SCAN+rVV10 is typically 20 to 30% too narrow, by our tests."], "structure": {"cell": {"a": 4.222, "b": 5.46, "c": 13.593}, "sites": [["Ba", "2a", 0, 0, 0], ["Mg", "4i", 0, 0, 0.31], ["Se", "2c", 0.5, 0.5, 0], ["Se", "4j", 0.5, 0, 0.1963]], "relaxed_in": "r²SCAN+rVV10", "starting_structure": "a calculated one from the Alexandria database"}, "values": {"r²SCAN_gap_without_the_coupling_eV": 2.02, "r²SCAN_gap_with_the_coupling_eV": 1.98, "valence_top_at": "Γ", "conduction_bottom_at": "zone-boundary point k = (0, 0, 1)", "valence_spin_splitting_meV": 0, "valence_spin_splitting_coefficient_α_eV_Å": 0, "conduction_spin_splitting_meV": 0, "conduction_spin_splitting_coefficient_α_eV_Å": 0}, "ground_state": {"method": "r²SCAN+rVV10", "program": "dft", "energy_above_hull_meV_per_atom": 34, "magnetic_order": "none"}, "notes_on_the_results": {"notes": ["Without the coupling, neither edge is a threefold level that lies clear of the other bands, so no split-off energy is given."]}, "run_times": {"this_property": ["r²SCAN single point, 2 runs (6 atoms): 9 s (72 k-points) and 12 s (240 k-points) on 4 vCPUs (AMD EPYC).", "r²SCAN single point with band energies, 2 runs (6 atoms, 72 k-points): 6 s (bands at 8 k-points) and 18 s (bands at 78 k-points) on 4 vCPUs (AMD EPYC).", "r²SCAN+SOC single point with band energies (6 atoms, 72 k-points, with a search for the band edges over many further k-points): 8 s on 16 vCPUs (AMD EPYC).", "Together these used 5.1 vCPU-minutes."]}}